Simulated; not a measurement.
{"formula": "TiTaNiPd", "space_group": "P4mm", "property": "relaxed structure and formation energy", "method": {"name": "r²SCAN", "program": "dft", "known_error": "On alloys and other crystals with few anions or none in our tests, it missed measured formation enthalpies by 0.05 eV per atom and volumes by 1.5% on average. Its competing phases and elements may have used any of our builds. Put on one zero, their energies agreed within 0.13 meV per atom in nine of ten, but about one magnetic run in fifty ended in another state."}, "notes": ["A learned potential took the relaxation's first steps, and DFT finished it. No distortion of lower symmetry was looked for, except any that an order of spins or orbitals brings, so the crystal may be unstable against one.", "The values with spin–orbit coupling rest on a further run, with no atom moved. All the others leave it out.", "The hull is built from a list of measured and predicted phases of these elements, in the same method. Most of those were relaxed by a learned potential and then loosely by DFT, which in a few left the potential's cell as it was.", "In our tests the cohesive energies of 22 transition metals missed by 0.4 eV per atom on average, and a compound carries its elements' errors in proportion.", "The states at the Fermi level are averaged over about 0.1 eV.", "Our list of phases has no other structure of this formula, so none was compared."], "structure": {"cell": {"a": 3.146, "c": 6.008}, "sites": [["Ti", "1a", 0, 0, 0], ["Ta", "1b", 0.5, 0.5, 0.2982], ["Ni", "1a", 0, 0, 0.5072], ["Pd", "1b", 0.5, 0.5, 0.7636]], "relaxed_in": "r²SCAN", "before_relaxation": {"source": "a calculated one from the Alexandria database", "space_group": "P4mm", "cell": {"a": 3.179, "c": 6.023}, "sites": [["Ti", "1a", 0, 0, 0], ["Ta", "1b", 0.5, 0.5, 0.2954], ["Ni", "1a", 0, 0, 0.505], ["Pd", "1b", 0.5, 0.5, 0.7639]]}}, "values": {"formation_energy_eV_per_atom": -0.394, "energy_above_hull_meV_per_atom": 49, "cohesive_energy_eV_per_atom": 5.74, "band_gap_eV": 0.0, "states_at_fermi_level_per_eV_per_atom": 0.49, "unenhanced_sommerfeld_coefficient_mJ_per_K2_per_mol_of_atoms": 1.16, "density_g_per_cm3": 11.0, "volume_Å3_per_atom": 14.86, "magnetic_order": "none", "formation_energy_with_spin_orbit_eV_per_atom": -0.397, "band_gap_with_spin_orbit_eV": 0.0, "states_at_fermi_level_with_spin_orbit_per_eV_per_atom": 0.49, "dimensions_of_bonding": 3, "is_polar": true, "nearest_neighbours_Å": {"Ta–Ni": 2.55, "Ti–Pd": 2.64}, "neighbours": {"Ti": "4 Pd at 2.64 Å, 4 Ta at 2.86 Å, 2 Ni at 2.96 and 3.05 Å and 4 Ti at 3.15 Å", "Ta": "4 Ni at 2.55 Å, 2 Pd at 2.80 and 3.21 Å, 4 Ti at 2.86 Å and 4 Ta at 3.15 Å", "Ni": "4 Ta at 2.55 Å, 4 Pd at 2.71 Å and 2 Ti at 2.96 and 3.05 Å", "Pd": "4 Ti at 2.64 Å, 4 Ni at 2.71 Å, 2 Ta at 2.80 and 3.21 Å and 4 Pd at 3.15 Å"}, "shortest_distances_of_other_pairs_Å": {"Ni–Ni": 3.15}, "lowest_mixture_of_other_formulas": [{"formula": "Ta2Ni", "space_group": "I4/mcm", "share_of_atoms": 0.375, "formation_energy_eV_per_atom": -0.253, "structure_is_from": "the Materials Project"}, {"formula": "Ti2Pd3", "space_group": "Cmcm", "share_of_atoms": 0.312, "formation_energy_eV_per_atom": -0.616, "structure_is_from": "the Materials Project"}, {"formula": "Ti2Ni2Pd", "space_group": "P4/mbm", "share_of_atoms": 0.312, "formation_energy_eV_per_atom": -0.498, "structure_is_from": "Alexandria"}], "energy_above_that_mixture_meV_per_atom": 49}, "notes_on_the_results": {"notes": ["The formation energy is relative to ω-Ti (lower in r²SCAN than its usual form), bcc Ta, ferromagnetic fcc Ni and fcc Pd (ferromagnetic in r²SCAN, unlike the real metal; the moments lower that metal by about 10 meV per Pd atom).", "No lower state came from starting with parallel or opposed spins."]}, "run_times": {"relaxation_and_ground_state": ["The learned potential PET-OMat, first guess at the structure, which DFT may not use (4 atoms): 9 s on 4 vCPUs (Intel Xeon).", "r²SCAN single point, 9 runs: from 5 s (4 atoms, 150 k-points, spin-polarised) to 21 s (8 atoms, 256 k-points, spin-polarised, light settings) on 4 vCPUs (AMD EPYC), summing to 1.7 min.", "r²SCAN relaxation (4 atoms, 648 k-points, 5 steps): 10 s on 4 vCPUs (AMD EPYC).", "r²SCAN relaxation (4 atoms, 3,584 k-points, 5 steps): 16 s on 16 vCPUs (AMD EPYC).", "r²SCAN single point with band energies (4 atoms, 810 k-points, bands at 325 k-points): 14 s on 4 vCPUs (AMD EPYC).", "r²SCAN single point with density of states (4 atoms, 2,744 k-points): 20 s on 4 vCPUs (AMD EPYC).", "r²SCAN+SOC single point with density of states (4 atoms, 2,744 k-points): 25 s on 16 vCPUs (AMD EPYC).", "Together these used 21 vCPU-minutes."]}}